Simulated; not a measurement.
{"title": "A matched pair for the selective deposition of HfO₂: HfCp(OMe)₃, with Hacac as the inhibitor, on Cu(111) and on SiO₂", "precursor": "HfCp(OMe)₃ [(cyclopentadienyl)trimethoxohafnium]", "inhibitor": "Hacac [acetylacetone (enol)]", "co-reactant": "H₂O [water]", "series": ["Selective deposition: each precursor, after Hacac [acetylacetone (enol)], on two surfaces. The first is bare Cu(111), and the second is amorphous SiO₂ with 4.1 OH per nm²", "Selective deposition: HfCp(OMe)₃ [(cyclopentadienyl)trimethoxohafnium], after each inhibitor, on two surfaces. The first is bare Cu(111), and the second is amorphous SiO₂ with 4.1 OH per nm²"], "method": "Plane-wave PAW DFT, on periodic slabs. Learned potentials quenched any glass and proposed the poses and paths, and r²SCAN+rVV10 refined the lowest, so it gives the structures, bond lengths and charges. The other functionals' energies are single points on those structures, with hybrids only where the slab has a gap. A lower pose or path may exist, and only a few sorts of first reaction were searched. On a layer those were up to three sorts at what is left of the surface, and one attack on the inhibitor.", "known_errors": "Such calculations failed our test of whether they predict a measured selectivity. A kinetic rule, which we fixed beforehand, turned their energies into a call of growth on one surface, on the other, or with no selectivity. It was right for 22 of 50 published cases (44%), where always saying “no selectivity” is right for 25. Of the 25 selective cases it got 6 and had 3 backwards, and it called 9 of the other 25 selective. Where all the functionals agreed it was right for 19 of 38. On 24 further cases it got 11, as does that same guess. This tests the slabs, the energies and that rule together, and says nothing of any one energy's accuracy. The simpler comparisons of rates that are given here weren't tested themselves, and neither they nor the methods' agreement should be read as a forecast of whether or where a film grows. Each surface is one small, ideal patch, which is taken to stay as it is. A rate is that of the most reactive site that was found, however scarce, so a face with few such sites can seem as reactive as one with many. Steps, grain boundaries, dirt, later reactions, the precursor's decomposition in the gas and the growth of nuclei are left out, so a ratio of first steps' rates isn't a film's selectivity. This method's transition states missed our check against measurements: r²SCAN+rVV10 put 18 of 19, mostly of small molecules on silicon and metals, lower against the gas than experiments do, and was off by 0.38 eV on average (76% of their mean size, or 3.7 decades in a rate at 250 °C), and rev-vdW-DF2 by 0.30 eV (59%). A second check judged r²SCAN+rVV10's mean errors by pass marks that we fixed beforehand. Its measurements are mostly of small molecules, and its desorptions mostly of weakly bound ones, near 200 K. The 55 free-energy barriers to desorption from metals were 22% off, mostly too high, which passes, but is no better than guessing one value for all (rev-vdW-DF2 was 30% off, mostly too low, and misses). Without Au and Ag r²SCAN+rVV10's error is 32%, which would miss. The 31 on bare oxides and graphite were 18% off, which passes (rev-vdW-DF2 was 29% off, and misses). The 20 prefactors of desorption were 1.5 decades off, mostly too high, which only just passes, but is no better than guessing one value for all. The 16 free-energy barriers to a first reaction on metals were 26% off, mostly too low, which misses (rev-vdW-DF2 was 26% off, mostly too low, and misses). The 14 free-energy barriers to a layer's decomposition on metals were 51% off, mostly too high, which misses, and is no better than guessing one value for all (rev-vdW-DF2 was 50% off, and misses). The worst was four times too high, in a perfect layer that left its fragments no free site, and 3 more layers gave no value. The 10 chances that a precursor reacts at a collision were 4.2 decades off, too high in 8, which misses, and is no better than guessing one value for all (rev-vdW-DF2 was 4.0 decades off, too high in 8, and misses). About half of those references are our estimates from the dose that saturates a face, whereas the calculation is for its best site. The 12 chances that H₂ or CH₄ reacts at a collision with a metal were 1.6 decades off, too high in 12, which passes (rev-vdW-DF2 was 1.0 decades off, too high in 10, and passes). The 43 full layers' densities were 27% off, which misses. On metals the outcome was right for 42 of 43 molecules that react on heating, and 18 of 27 that leave whole, which misses. Another 5 of its slowest cases hadn't ended. No rate was checked for a precursor of Mo, Ru or Hf, on a native oxide, or for any precursor on a layer. The SiO₂ slab isn't in its lowest form. The values here count from the slab as it was prepared, unless they say otherwise.", "definitions": "Energies are electronic ones, in eV, with no zero-point term. A binding energy, a top and a reaction energy count from the surface and the molecule apart, and are negative where they lie lower. A reaction's top is its highest saddle, or what stands in for one, and its products may lie higher still. Its barrier is that top above the whole molecule's bound state, as it's given. No barrier was searched between that state and the gas or a path's start, so the desorption barrier is taken as the binding's size. A reaction's values are those of the site where its path was followed, and its product may lie lower at another. A table of the fastest reaction's rates takes each method's own fastest at each temperature. But on a layer each reaction's way in from the gas was followed too, and gives the top where it's the harder step. A layer's loss counts from the intact layer, with any co-reactant apart. It's that of one of the better-held molecules, so a weaker one may go sooner, and the last ones later. A method that has no value for it is given r²SCAN+rVV10's in the fates. Those and the uptakes are a freshly dosed layer's, before any co-reactant. A star marks what is bound to the surface, and ·H a molecule or ligand that has taken up a hydrogen.", "rates": {"about": "Rates are by transition-state theory, from each named method's energies on r²SCAN+rVV10's structures, with a value for each temperature. The spread is the range of the methods' logarithms. rev-vdW-DF2 and optB88-vdW are close kin, so their agreement shows little. Gases are ideal, with their translation, rigid rotation, symmetry number and spin. Calculated vibrations are r²SCAN+rVV10's harmonic ones, of the whole molecule and of the surface's light atoms that it engages. A small imaginary one counts as real, and any under 50 cm⁻¹ is raised to that. Estimated vibrations come from a rule of ours, which turns a gas's rigid motions into soft vibrations and is fitted to calculated ones, so their prefactors are only typical ones. On 919 calculated states, most of them outside that fit, it misses the free energy's thermal part by 12% on average (about 13-fold in a rate at 280 °C), and by far more with bulky ligands, so it's shifted to match a like calculated state where there is one. For a bulky precursor that is bonded or reacting on an insulator's layer, that shift instead comes from fits of ours to how tightly its structure is held, made on about 4,000 calculated states. With each face left out in turn, they miss those states' thermal part by 5% on average (about threefold in a rate at 250 °C). They're less sure in the most crowded states, and at a top that is no saddle. On a conductor's layer the same fits are used, and are less sure, since they were made on insulators. They're corrected there by half of their mean miss on the clean face, for that precursor or else for others. Every site is taken to cover 0.2 nm², to match the calculated one, to ignore its neighbours and to trap each molecule that strikes it while it's empty. Desorption follows from that by detailed balance. “At once” marks a constant over kT/h, about 10¹³ s⁻¹, where this theory fails and no spread is given. A reaction's rate is how fast an unreacted site is converted for good, if that were its only reaction. A product can fall back until its by-product leaves, or until a further step uses it up, which is assumed to take a second. Only the time that a site spends unreacted is counted, so a rate can exceed that step's. A layer's group that leaves as a molecule counts as lost only once it's in the gas. An H atom that splits off an arriving molecule on a metal is assumed not to return. The rate includes the wait for a molecule, so it can't exceed the collisions, and methods that all reach that limit may still differ on the barrier. Tunnelling, other conformers and a weakly bound molecule's free gliding are left out, so the spread isn't the whole error. These are single steps on an ideal face, and not rates of growth.", "celsius": [150, 250, 350], "pressures_Pa": {"precursor": 10, "inhibitor": 100, "co-reactant": 100}}, "surfaces": {"Cu(111)": {"is": "bare Cu(111)", "work_function_eV": {"r²SCAN+rVV10": 4.93}}, "SiO₂": {"is": "amorphous SiO₂ with 4.1 OH per nm²", "note": "This is one patch of 1.5 nm² of one glass, whose sites differ from each other and from other patches'. It has strained small rings, and hollows about 5 Å deep.", "slab's_band_edges_from_the_vacuum_eV": {"r²SCAN+rVV10": {"highest_filled": -8.15, "lowest_empty": -1.93}, "HSE06-D3(BJ)": {"highest_filled": -9.09, "lowest_empty": -1.75}}}}, "precursor_on_the_clean_surfaces": {"Cu(111)": {"cell": "0.88 nm², 64 atoms before the gas, 4×4 k-points and 540 eV", "whole_molecule": {"held_by": "2 bonds between its Hf and the face's Cu and 2 bonds between its O and the face's Cu", "shortest_distances_Å": {"its Hf to the face's Cu": 2.89, "its O to the face's Cu": 2.01}, "its_most_stretched_bond": "Hf–O, by 8%", "bader_charge_of_the_bound_molecule_e": -0.11, "binding_energy_eV": {"r²SCAN+rVV10": -1.34, "rev-vdW-DF2": -0.82, "optB88-vdW": -1.05, "spread": "0.52 eV (39%)"}, "vibrations": "calculated", "desorption": {"log10_prefactor_per_second_at_250_C": 20.2, "log10_rate_constant_per_second": {"r²SCAN+rVV10": [5.1, 8.0, 10.0], "rev-vdW-DF2": [11.3, 13.0, "at once"], "optB88-vdW": [8.6, 10.8, 12.3], "spread": [6.2, 5.0, null]}}}, "fastest_reaction_by_r²SCAN+rVV10_at_250_C": {"equation": "HfCp(OMe)₃ → Hf(OMe)₃* + C₅H₅*", "doubts": ["Some of these results are doubtful; see the notes after them."], "sort": "scission of its Hf–C₅H₅ bond", "lengths_at_its_top_Å": {"Hf–C, parting": 3.68}, "bader_charge_of_the_gas's_atoms_at_its_end_e": 0.06, "barrier_eV": {"r²SCAN+rVV10": 0.76, "rev-vdW-DF2": 0.79, "optB88-vdW": 0.84, "spread": "0.08 eV (11%)"}, "top_eV": {"r²SCAN+rVV10": -0.57, "rev-vdW-DF2": -0.03, "optB88-vdW": -0.21, "spread": "0.54 eV (95%)"}, "reaction_energy_eV": {"r²SCAN+rVV10": -1.65, "rev-vdW-DF2": -1.14, "optB88-vdW": -1.29, "spread": "0.51 eV (31%)"}, "vibrations": "calculated", "log10_prefactor_per_second_at_250_C": 12.6, "notes_on_the_results": {"doubts": ["On its path the molecule comes near its periodic image, so the values include that contact."]}}, "log10_rate_of_the_fastest_reaction_per_site_per_second": {"r²SCAN+rVV10": [3.0, 1.6, -0.4], "rev-vdW-DF2": [-3.5, -3.6, -4.5], "optB88-vdW": [-1.3, -1.9, -3.3], "spread": [6.5, 5.2, 4.1]}, "other_reactions": [{"equation": "HfCp(OMe)₃ → Hf(C₅H₅)(OMe)₂* + OMe*", "doubts": ["Some of these results are doubtful; see the notes after them."], "r²SCAN+rVV10": {"top_eV": -0.75, "reaction_energy_eV": -1.08}, "notes_on_the_results": {"doubts": ["At 250 °C its product mostly falls back.", "On its path the molecule comes near its periodic image, so the values include that contact.", "Its reaction energy is that of a lower form of the product, to which no way was calculated."]}}, {"equation": "HfCp(OMe)₃ → C₈H₁₃HfO₃* + H*, by C–H scission", "doubts": ["Some of these results are doubtful; see the notes after them."], "r²SCAN+rVV10": {"top_eV": -0.17, "reaction_energy_eV": -1.22}, "notes_on_the_results": {"doubts": ["On its path the molecule comes near its periodic image, so the values include that contact.", "Its reaction energy is that of a lower form of the product, to which no way was calculated."]}}]}, "SiO₂": {"cell": "1.45 nm², 101 atoms before the gas, 1×1 k-points and 540 eV", "whole_molecule": {"held_by": "2 hydrogen bonds between its O and the face's H", "shortest_distances_Å": {"its O to the face's H": 1.59}, "its_most_stretched_bond": "Hf–O, by 3%", "bader_charge_of_the_bound_molecule_e": 0.09, "binding_energy_eV": {"r²SCAN+rVV10": -1.45, "rev-vdW-DF2": -1.36, "optB88-vdW": -1.67, "HSE06-D3(BJ)": -1.58, "ωB97M-V": -1.44, "spread": "0.31 eV (21%)"}, "vibrations": "calculated", "desorption": {"log10_prefactor_per_second_at_250_C": 22.1, "log10_rate_constant_per_second": {"r²SCAN+rVV10": [6.0, 9.1, 11.1], "rev-vdW-DF2": [7.1, 10.0, 11.9], "optB88-vdW": [3.4, 7.0, 9.4], "HSE06-D3(BJ)": [4.4, 7.8, 10.1], "ωB97M-V": [6.1, 9.2, 11.2], "spread": [3.7, 3.0, 2.5]}}}, "fastest_reaction_by_r²SCAN+rVV10_at_250_C": {"equation": "O–H* + HfCp(OMe)₃ → O–Hf(C₅H₅)(OMe)₂* + MeOH", "sort": "exchange of its OMe with the face's O–H", "lengths_at_its_top_Å": {"O–H, parting": 1.1, "H–O, forming": 1.33, "Hf–O, forming": 2.29}, "barrier_eV": {"r²SCAN+rVV10": 0.31, "rev-vdW-DF2": 0.36, "optB88-vdW": 0.4, "HSE06-D3(BJ)": 0.41, "ωB97M-V": 0.37, "spread": "0.10 eV (32%)"}, "top_eV": {"r²SCAN+rVV10": -1.14, "rev-vdW-DF2": -1.0, "optB88-vdW": -1.27, "HSE06-D3(BJ)": -1.17, "ωB97M-V": -1.08, "spread": "0.27 eV (24%)"}, "reaction_energy_with_the_by_product_in_the_gas_eV": {"r²SCAN+rVV10": -1.13, "rev-vdW-DF2": -1.07, "optB88-vdW": -1.27, "HSE06-D3(BJ)": -1.31, "ωB97M-V": -1.18, "spread": "0.24 eV (21%)"}, "desorption_barrier_of_the_by_product_eV": {"r²SCAN+rVV10": 0.64, "rev-vdW-DF2": 0.51, "optB88-vdW": 0.62, "HSE06-D3(BJ)": 0.51, "ωB97M-V": 0.64, "spread": "0.13 eV (20%)"}, "vibrations": "calculated", "log10_prefactor_per_second_at_250_C": 12.6}, "log10_rate_of_the_fastest_reaction_per_site_per_second": {"r²SCAN+rVV10": [4.1, 4.1, 3.5], "rev-vdW-DF2": [4.1, 3.8, 2.5], "optB88-vdW": [4.1, 4.1, 4.0], "HSE06-D3(BJ)": [4.1, 4.1, 3.7], "ωB97M-V": [4.1, 4.0, 3.1], "spread": [0.0, 0.3, 1.5]}, "other_reactions": [{"equation": "O–H* + HfCp(OMe)₃ → O–Hf(OMe)₃* + CpH", "r²SCAN+rVV10": {"top_eV": -0.41, "reaction_energy_with_the_by_product_in_the_gas_eV": -0.88}}]}}, "inhibitor_on_the_clean_surfaces": {"Cu(111)": {"cell": "0.88 nm², 64 atoms before the gas, 4×4 k-points and 540 eV", "whole_molecule": {"held_by": "no bond or hydrogen bond, going by distances", "shortest_distances_Å": {"its O to the face's Cu": 2.33}, "bader_charge_of_the_bound_molecule_e": -0.06, "binding_energy_eV": {"r²SCAN+rVV10": -0.81, "rev-vdW-DF2": -0.54, "optB88-vdW": -0.69, "spread": "0.27 eV (33%)"}, "vibrations": "calculated", "desorption": {"log10_prefactor_per_second_at_250_C": 16.5, "log10_rate_constant_per_second": {"r²SCAN+rVV10": [7.9, 9.5, 10.6], "rev-vdW-DF2": [11.1, 12.2, 12.8], "optB88-vdW": [9.3, 10.7, 11.6], "spread": [3.2, 2.7, 2.2]}}}, "fastest_reaction_by_r²SCAN+rVV10_at_250_C": {"equation": "Hacac → acac* + H*, by O–H scission", "doubts": ["Some of these results are doubtful; see the notes after them."], "sort": "scission of its O–H bond", "lengths_at_its_top_Å": {"O–H, parting": 1.39}, "bader_charge_of_the_gas's_atoms_at_its_end_e": -1.04, "barrier_eV": {"r²SCAN+rVV10": 1.0, "rev-vdW-DF2": 1.08, "optB88-vdW": 1.11, "spread": "0.11 eV (11%)"}, "top_eV": {"r²SCAN+rVV10": 0.19, "rev-vdW-DF2": 0.54, "optB88-vdW": 0.42, "spread": "0.35 eV (184%)"}, "vibrations": "calculated", "log10_prefactor_per_second_at_250_C": 12.7, "notes_on_the_results": {"doubts": ["By r²SCAN+rVV10 at 250 °C its H could return within a second, so its rate holds only if that H is carried off.", "Its reaction energy is that of a lower form of the product, to which no way was calculated."]}}, "log10_rate_of_the_fastest_reaction_per_site_per_second": {"r²SCAN+rVV10": [0.5, 0.6, 0.8], "rev-vdW-DF2": [-3.7, -2.8, -2.1], "optB88-vdW": [-2.2, -1.6, -1.1], "spread": [4.2, 3.4, 2.9]}, "other_reactions": [{"equation": "Hacac → C₅H₇O₂* + H*, by C–H scission", "r²SCAN+rVV10": {"top_eV": 0.07}}]}, "SiO₂": {"cell": "1.45 nm², 101 atoms before the gas, 1×1 k-points and 540 eV", "whole_molecule": {"held_by": "1 hydrogen bond between its O and the face's H", "shortest_distances_Å": {"its O to the face's H": 1.67}, "bader_charge_of_the_bound_molecule_e": 0.05, "binding_energy_eV": {"r²SCAN+rVV10": -1.15, "rev-vdW-DF2": -1.07, "optB88-vdW": -1.32, "HSE06-D3(BJ)": -1.18, "ωB97M-V": -1.15, "spread": "0.25 eV (22%)"}, "vibrations": "calculated", "desorption": {"log10_prefactor_per_second_at_250_C": 18.1, "log10_rate_constant_per_second": {"r²SCAN+rVV10": [5.5, 7.9, 9.5], "rev-vdW-DF2": [6.5, 8.7, 10.2], "optB88-vdW": [3.5, 6.3, 8.2], "HSE06-D3(BJ)": [5.1, 7.6, 9.3], "ωB97M-V": [5.5, 7.9, 9.6], "spread": [3.0, 2.4, 2.0]}}}, "fastest_reaction_by_r²SCAN+rVV10_at_250_C": {"equation": "OH* + Hacac → acac* + H₂O", "doubts": ["Some of these results are doubtful; see the notes after them."], "sort": "condensation of its O–H with the face's O–H group", "lengths_at_its_top_Å": {"O–H, parting": 1.37, "Si–O, parting": 1.82, "H–O, forming": 1.07, "Si–O, forming": 1.77}, "barrier_eV": {"r²SCAN+rVV10": 1.35, "rev-vdW-DF2": 1.36, "optB88-vdW": 1.5, "HSE06-D3(BJ)": 1.45, "ωB97M-V": 1.43, "spread": "0.15 eV (11%)"}, "top_eV": {"r²SCAN+rVV10": 0.2, "rev-vdW-DF2": 0.3, "optB88-vdW": 0.18, "HSE06-D3(BJ)": 0.27, "ωB97M-V": 0.28, "spread": "0.12 eV (60%)"}, "desorption_barrier_of_the_by_product_eV": {"r²SCAN+rVV10": 0.53, "rev-vdW-DF2": 0.36, "optB88-vdW": 0.45, "HSE06-D3(BJ)": 0.33, "ωB97M-V": 0.49, "spread": "0.20 eV (38%)"}, "vibrations": "calculated", "log10_prefactor_per_second_at_250_C": 11.8, "notes_on_the_results": {"doubts": ["A stretch of its way has no located saddle, and a higher one may lie there."]}}, "log10_rate_of_the_fastest_reaction_per_site_per_second": {"r²SCAN+rVV10": [-4.3, -3.6, -3.2], "rev-vdW-DF2": [-5.4, -4.6, -4.0], "optB88-vdW": [-4.3, -3.5, -3.0], "HSE06-D3(BJ)": [-4.3, -4.2, -3.7], "ωB97M-V": [-4.2, -4.0, -3.8], "spread": [1.2, 1.1, 1.0]}, "other_reactions": [{"equation": "Hacac → acac* + H*, by O–H scission, opening one of the face's Si–O bonds", "r²SCAN+rVV10": {"top_eV": 0.27}, "notes_on_the_results": {"doubts": ["At 250 °C its product mostly falls back."]}}]}}, "inhibitor_layers": {"Cu(111)": {"form": "a layer of C₅H₇O₂ from Hacac, held by O–Cu bonds (Hacac → C₅H₇O₂* + ½ H₂)", "molecules_in_the_cell": 4, "molecules_per_nm2": 2.7, "height_Å": 4.5, "bonds_to_the_face": {"O–Cu": {"for_each_molecule": 3.8, "mean_Å": 2.13}}, "share_of_the_face_hidden_from_above": 0.86, "widest_opening_from_above_Å": 1.4, "widest_opening_with_one_missing_Å": 4.9, "energy_of_adding_the_first_eV": {"r²SCAN+rVV10": -0.77, "rev-vdW-DF2": -0.24, "optB88-vdW": -0.4, "spread": "0.53 eV (69%)"}, "loss_by_H₂O": {"equation": "C₅H₇O₂* + H₂O → Hacac + OH*", "doubts": ["An estimate of a top's vibrations is raised by 0.13 eV at 500 K, which is the median excess of the calculated ones in like losses.", "Some of these results are doubtful; see the notes after them."], "top_eV": {"r²SCAN+rVV10": -0.08, "rev-vdW-DF2": -0.04, "optB88-vdW": -0.05, "spread": "0.04 eV"}, "reaction_energy_with_the_by_product_in_the_gas_eV": {"r²SCAN+rVV10": 0.63, "rev-vdW-DF2": 0.44, "optB88-vdW": 0.67, "spread": "0.23 eV (37%)"}, "vibrations": "calculated and estimated", "log10_rate_per_molecule_per_second": {"r²SCAN+rVV10": [-0.1, 1.2, 2.0], "rev-vdW-DF2": [1.9, 2.4, 2.6], "optB88-vdW": [-0.7, 0.8, 1.7], "spread": [2.6, 1.6, 0.9]}, "notes_on_the_results": {"doubts": ["A constrained structure stands in for its transition state, so its rate is rough.", "This is of H₂O's binding. The face has rearranged under the bound molecule, in that 2 of its Cu–O bonds parted. The binding includes that, and no barrier to it was searched for."]}}}, "SiO₂": {"doubts": ["Some of these results are doubtful; see the notes after them."], "molecules_in_the_cell": 1, "molecules_per_nm2": 0.7, "height_Å": 4.3, "bonds_to_the_face": {"O–Si": {"for_each_molecule": 2.0, "mean_Å": 1.82}}, "hydrogen_bonds": {"the face's O–H to its O": {"for_each_molecule": 1.0, "mean_Å": 1.97}}, "share_of_the_face_hidden_from_above": 0.24, "widest_opening_from_above_Å": 8.0, "face's_protons_left_in_the_cell": {"O–H": 7}, "energy_of_adding_the_first_eV": {"r²SCAN+rVV10": -1.19, "rev-vdW-DF2": -1.0, "optB88-vdW": -1.19, "HSE06-D3(BJ)": -1.16, "ωB97M-V": -1.25, "spread": "0.25 eV (21%)"}, "notes_on_the_results": {"doubts": ["By r²SCAN+rVV10 this form wouldn't be taken up in 100 s at 100 Pa and then stay for a second, between 100 and 300 °C, so the layer may not form.", "The layer that we call full hides 24% of the face, not counting the face's own groups, and has an opening 8.0 Å wide. One more molecule can be added, and only our criterion on its energy stops the layer there."]}}}, "precursor_on_a_full_layer": {"Cu(111)": {"cell": "1.48 nm², with 164 atoms in the slab and its layer, 2×2 k-points and a cutoff of 540 eV", "doubts": ["Some of these results are doubtful; see the notes after them."], "not_searched": ["The clean face's reaction HfCp(OMe)₃ → C₈H₁₃HfO₃* + H*, by C–H scission wasn't searched here.", "The products of scission of its Hf–C₅H₅ bond didn't keep their bonds as DFT relaxed them."], "whole_molecule": {"held_by": "no bond or hydrogen bond, going by distances", "shortest_distances_Å": {"its C to the face's Cu": 2.87}, "height_of_its_Hf_above_the_undisturbed_layer's_highest_heavy_atom_Å": 1.6, "bader_charge_of_the_bound_molecule_e": -0.03, "binding_energy_eV": {"r²SCAN+rVV10": -0.64, "rev-vdW-DF2": -0.46, "optB88-vdW": -0.82, "spread": "0.36 eV (56%)"}, "vibrations": "estimated", "desorption": {"log10_rate_constant_per_second": {"r²SCAN+rVV10": [12.0, "at once", "at once"], "rev-vdW-DF2": ["at once", "at once", "at once"], "optB88-vdW": [9.9, 11.5, 12.6]}}}, "fastest_reaction_by_r²SCAN+rVV10_at_250_C": {"equation": "HfCp(OMe)₃ → Hf(C₅H₅)(OMe)₂* + OMe*", "doubts": ["Some of these results are doubtful; see the notes after them."], "sort": "scission of its Hf–OMe bond", "lengths_at_its_top_Å": {"Hf–O, parting": 3.24}, "barrier_eV": {"r²SCAN+rVV10": 0.44, "rev-vdW-DF2": 0.5, "optB88-vdW": 0.48, "spread": "0.06 eV (14%)"}, "vibrations": "estimated", "log10_prefactor_per_second_at_250_C": 8.2, "notes_on_the_results": {"doubts": ["By r²SCAN+rVV10 at 250 °C its product mostly falls back, so its rate rests on the assumed further step, and would be higher if that is quicker.", "Its saddle wasn't followed down to the reactants and the products.", "Its product is a neutral HfC₁₂H₁₈O₄ with no bond to the face or the layer, which could desorb. That wasn't calculated, so its rate isn't that of anything's staying, and leaves out any escape before that product falls back.", "Its product is a lower form that another search met, perhaps at another place, and no path to that form was searched.", "The search moved inhibitors by up to 3.5 Å across the face, and the energies include that. No barrier to those moves was calculated, so the layer may block more than this shows."]}}, "log10_rate_of_the_fastest_reaction_per_site_per_second": {"r²SCAN+rVV10": [-6.6, -8.7, -10.0], "rev-vdW-DF2": [-7.7, -9.3, -10.5], "optB88-vdW": [-4.0, -6.6, -8.3], "spread": [3.7, 2.7, 2.2]}, "other_reactions": [{"equation": "[C₅H₇O₂]* + HfCp(OMe)₃ → OMe* + [C₅H₇O₂]Hf(C₅H₅)(OMe)₂*, where the inhibitor's group is in square brackets", "doubts": ["Its way in between the inhibitors wasn't followed all the way from the gas, and may have a higher point.", "Some of these results are doubtful; see the notes after them."], "notes_on_the_results": {"doubts": ["Its saddle wasn't followed down to the reactants and the products.", "Its product is a neutral HfC₁₂H₁₈O₄ with no bond to the face or the layer, which could desorb. That wasn't calculated, so its rate isn't that of anything's staying, and leaves out any escape before that product falls back."]}}], "notes_on_the_results": {"doubts": ["The search moved inhibitors by up to 3.4 Å across the face, and the energies include that. No barrier to those moves was calculated, so the layer may block more than this shows."]}}, "SiO₂": "It wasn't calculated, since this layer isn't shown to stay at any of these temperatures, by any of the methods."}, "precursor_on_a_layer_with_one_molecule_missing": {"SiO₂": "It wasn't calculated, since this layer isn't shown to stay at any of these temperatures, by any of the methods."}, "comparison": {"about": "These are calculated steps on ideal slabs, and no forecast of whether or where a film grows, even where the methods agree. A rule that we built on such steps called 22 of 50 published cases of selective deposition rightly (44%), where always saying “no selectivity” gets 25. What follows comes from the same states as the rates above. The precursor's uptake is how often an empty site gains it for at least a second. Where the bound molecule stays that long, every collision is assumed to count, less any that a calculated saddle before that state turns back. Otherwise it's the collisions times the chance of its likeliest reaction that leaves its central atom there. It has a range where a product can fall back or carry that atom off, or where the whole molecule, if it ignored its neighbours, would fill most sites but leaves within a second, as the further step that uses that state up takes a second or no time. Where r²SCAN+rVV10 has a by-product leave within that second, its calculated exit is the further step, and gives no range. By our own criterion the inhibitor stays where a lone molecule takes the layer's form within 100 s at 100 Pa, and then can't return to the gas within a second. A form that loses an H to a metal, or an acidic one to a bare metallic nitride's N or a metal's adsorbed O (whose hop to the metal is assumed), stays instead unless it's over 0.2 eV uphill in free energy, with that H adsorbed or gone as H₂ at 0.1 Pa, and always where we lack the H's energy. The layer is then taken to be complete, unless heat removes one of its molecules, or takes one over the top of a scission on a metal (other than a β hydrogen's), within a second, which may only thin it, and the precursor then has no rate. Nor has it where a form that wouldn't last crosses such a top, or loses one of two fragments other than H, sooner than it returns to the gas. Otherwise, where no form stays the surface is taken to be clean, though a few molecules may still break there, and where only another form does, whose layer wasn't calculated, the precursor has no rate. A layer is full by our own cut-off on what a further molecule gains, and a missing molecule's site is as it was before the inhibitor came. Further bonds, cross-links and reactions of a molecule's leftover ligands are left out, and only a few sorts of loss were searched. A form that has given off a by-product is assumed not to return, though on a hydroxylated oxide it might, by taking a neighbouring OH's proton.", "the_inhibitor's_fate": {"Cu(111)": {"note": "These leave out its decomposition, which has no calculated rate.", "r²SCAN+rVV10": ["stays unless it decomposes", "stays unless it decomposes", "stays unless it decomposes"], "rev-vdW-DF2": ["doesn't stay", "doesn't stay", "doesn't stay"], "optB88-vdW": ["reacts too slowly to stay", "stays only if its by-product can't return", "doesn't stay"]}, "SiO₂": {"r²SCAN+rVV10": ["reacts too slowly to stay", "doesn't stay", "doesn't stay"], "rev-vdW-DF2": ["reacts too slowly to stay", "doesn't stay", "doesn't stay"], "optB88-vdW": ["reacts too slowly to stay", "doesn't stay", "doesn't stay"], "HSE06-D3(BJ)": ["reacts too slowly to stay", "doesn't stay", "doesn't stay"], "ωB97M-V": ["reacts too slowly to stay", "reacts too slowly to stay", "doesn't stay"]}}, "log10_of_the_precursor's_uptake_on_Cu(111)_over_that_on_SiO₂": {"without the inhibitor": {"r²SCAN+rVV10": [-1.2, "-2.5 to -1.3", "-3.9 to -1.8"], "rev-vdW-DF2": [-7.6, -7.4, "-7.0 to -5.5"], "optB88-vdW": ["-5.4 to -4.4", -6.0, "-7.3 to -5.4"], "spread": [6.4, 6.1, 3.7]}}, "at_250_C": {"the inhibitor": "By r²SCAN+rVV10, on Cu(111) the inhibitor stays unless it decomposes, and on SiO₂ it doesn't stay. On Cu(111) the layer's form lasts only if the H that it loses is carried off. On Cu(111) H₂O removes a better-held molecule of the layer in very roughly 10^-1 s (C₅H₇O₂* + H₂O → Hacac + OH*, +0.6 eV). What that leaves can differ from the calculated gap. On Cu(111) no rate is given for the layer's loss by heat. On SiO₂ the inhibitor would react in about 10^3.6 s, so a longer dose or a slightly lower barrier would leave some of it. By rev-vdW-DF2, on Cu(111) it doesn't stay.", "without the inhibitor": "By r²SCAN+rVV10, on Cu(111) the precursor is taken up by reacting (HfCp(OMe)₃ → Hf(OMe)₃* + C₅H₅*), at about 10^2 s⁻¹, or at about 10^3 s⁻¹ if the product of another path (HfCp(OMe)₃ → Hf(C₅H₅)(OMe)₂* + OMe*), which can fall back, is used up at once. On SiO₂ the precursor is taken up by reacting (O–H* + HfCp(OMe)₃ → O–Hf(C₅H₅)(OMe)₂* + MeOH), at about 10^4 s⁻¹. Its calculated uptake is at least tenfold faster on SiO₂ by all 3 methods. It's over 1 s⁻¹ on both by r²SCAN+rVV10."}}, "run_times": {"about": "Measured hours of all the calculations that this pair draws on, most of which other records share. A card is a GPU.", "programs": ["dft", "dft", "PET-MAD-S 1.6.0", "dft-python", "simple-dftd3 1.7"], "r²SCAN+rVV10": {"core_hours": 2521.42, "card_hours": 0.21}, "rev-vdW-DF2": {"core_hours": 230.96}, "optB88-vdW": {"core_hours": 202.44}, "HSE06-D3(BJ)": {"core_hours": 0.32, "card_hours": 0.12}, "ωB97M-V": {"core_hours": 1.18, "card_hours": 0.25}, "searches, and other runs": {"core_hours": 778.54, "card_hours": 0.28}}}